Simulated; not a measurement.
{"formula": "Fr4CoO3", "space_group": "P-1", "property": "altermagnetism and spin splitting", "method": {"name": "r²SCAN+U+rVV10 (U = 2.3 eV on Co)", "program": "dft", "known_error": "Its classing of a given order agreed with a second analysis for all 137 antiferromagnets in our tests, so it is as sure as the calculated order and structure."}, "notes": ["The values leave out spin–orbit coupling.", "The remaining notes are on the crystal's structure and ground state.", "Nearly all the compounds of Fr from which the hull is built are copies of like elements' compounds, so a missing competing phase is likelier than usual.", "In our tests on oxides, the gap in r²SCAN with a U missed measured ones by 0.5 eV on average, and was about as often too wide as too narrow.", "r²SCAN+U+rVV10 can choose the wrong magnetic order, or give one to a crystal that really has none."], "values": {"is_altermagnet": false, "largest_spin_moment_within_a_sphere_μB": 2.34}, "structure": {"cell": {"a": 7.138, "b": 7.124, "c": 9.855, "alpha": 81.1, "beta": 72.87, "gamma": 65.99}, "sites": [["Fr", "2i", 0.0227, 0.2483, 0.406], ["Fr", "2i", 0.2088, 0.1918, 0.006], ["Fr", "2i", 0.27, 0.6342, 0.1559], ["Fr", "2i", 0.4398, 0.2229, 0.6091], ["Co", "2i", 0.3085, 0.7972, 0.7706], ["O", "2i", 0.1396, 0.0231, 0.6732], ["O", "2i", 0.2611, 0.5637, 0.8405], ["O", "2i", 0.4485, 0.1604, 0.2206]], "relaxed_in": "r²SCAN+U+rVV10 (U = 2.3 eV on Co)", "starting_structure": "a guess, made by putting other elements into another crystal's structure, with its cell estimated from like compounds, by learned potentials and a fit to DFT's volumes"}, "ground_state": {"method": "r²SCAN+U+rVV10", "program": "dft", "energy_above_hull_meV_per_atom": 0, "magnetic_order": "antiferromagnetic"}, "notes_on_the_results": {"notes": ["In the calculated order, spins are opposed in all of the Co–Co pairs at 5.49 Å and in all at 6.11 Å. The real crystal's pattern can be another.", "It isn't an altermagnet, since a translation takes one spin's atoms to the other's, which makes the two spins' bands the same at every k-point. None of the orders that were searched is one."]}}